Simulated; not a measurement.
{"formula": "Mn2GeS4", "space_group": "Pnma", "property": "surface energy and band edges", "of": {"face": "(1 1 0)", "termination": "2 S, with GeS2 at 0.16 Å beneath it as cut"}, "method": {"name": "r²SCAN on a slab, with HSE06 for the band edges that are marked so", "program": "dft", "known_error": "Magnets with a gap are untested, and on ten faces of other crystals ionisation energies were on average 0.8 eV too low in r²SCAN and 0.4 eV off in HSE06, and up to 1.7 and 1.1 too low."}, "notes": ["The slab was started in the crystal's magnetic order, and no other was tried at the face.", "The band edges are the crystal's own, and leave out the face's states in the gap.", "The moments are sizes, for each element's outermost atoms, however deep those lie. Each is within a sphere whose radius is about 0.4 of its atom's shortest bond, so a change in that bond at the face changes the value by that alone.", "The cut breaks 9.0 Mn–S (2.57 to 2.67 Å) and 4.5 Ge–S (2.23 to 2.24 Å) bonds per nm², for the two new faces together.", "The slab's atoms weren't shaken in DFT, so any distortion that orders the orbitals at the face may have been missed. In our tests with a U on six faces whose ions have a choice of orbitals, shaking lowered two surface energies, by 12 and 23%.", "The slab is bare and stoichiometric. A learned potential (PET-OMat) chose its cut and starting positions, from which r²SCAN relaxed it, with its middle held. A reconstruction may have been missed.", "The remaining notes are on the crystal's structure and ground state.", "r²SCAN can choose the wrong magnetic order, or give one to a crystal that really has none."], "caution": "Some of these results are doubtful; see the notes after them.", "structure": {"cell": {"a": 12.717, "b": 7.403, "c": 6.021}, "sites": [["Mn", "4a", 0, 0, 0], ["Mn", "4c", 0.2713, 0.25, -0.0067], ["Ge", "4c", 0.0895, 0.25, 0.4146], ["S", "4c", 0.0927, 0.25, 0.7789], ["S", "4c", 0.4298, 0.25, 0.2426], ["S", "8d", 0.1677, 0.0157, 0.2495]], "relaxed_in": "r²SCAN", "starting_structure": "a measured one from the Crystallography Open Database", "slab": {"atoms": 84, "thickness_A": 19.2, "surface_cell": {"a": 6.02, "b": 14.71, "gamma": 90.0}}}, "values": {"surface_energy_J_per_m2": 0.73, "ionisation_energy_eV": 5.58, "electron_affinity_eV": 4.46, "ionisation_energy_hse06_eV": 6.13, "electron_affinity_hse06_eV": 3.97, "gap_at_face_eV": 0.22, "empty_surface_states_below_conduction_bottom_eV": 0.91, "tensile_surface_stress_averaged_over_directions_N_per_m": 1.5, "outer_atoms_move_out_from_slab_middle_A": {"S": {"least": -0.38, "greatest": -0.2}}, "moment_within_spheres_of_topmost_atoms_μB": {"Mn": 4.21}, "their_moment_within_spheres_in_the_crystal_μB": {"Mn": 4.31}}, "ground_state": {"method": "r²SCAN", "program": "dft", "energy_above_hull_meV_per_atom": 0, "magnetic_order": "antiferromagnetic"}, "notes_on_the_results": {"notes": ["Relaxing forms new Ge–S bonds of 2.41 Å in place of severed ones.", "It moves Ge atoms by up to 1.4 Å, so the values are of a face that has rearranged, and may no longer end as it was cut.", "Another cut of this face gives 0.61 J/m².", "The remaining notes are on the crystal's structure and ground state.", "The crystal's relaxation moved far from the starting structure.", "An atom of Mn has a shortest bond of 2.51 Å, against 2.28 in the starting structure. So it may have ended in a higher spin state than the real crystal's, and then the structure, moments and gap aren't the real one's.", "Without a U, the gap in r²SCAN of a compound with moments on an open d shell can be several times too narrow."]}, "run_times": {"this_property": ["The learned potential PET-OMat, first guess at the structure, which DFT may not use (28 atoms): 11 s on 4 vCPUs (AMD EPYC).", "The learned potential PET-OMat, screening and relaxations of candidate slabs, 4 runs: from 76 s (at most 96 atoms, 1 face) to 7.1 min (at most 96 atoms, 12 faces) on 16 vCPUs (AMD EPYC), summing to 12 min.", "r²SCAN relaxation in a fixed cell, 10 runs (spin-polarised, cell with vacuum): from 34 s (28 atoms, 9 k-points, 6 steps) to 4.5 min (84 atoms, 8 k-points, 8 steps) on 16 vCPUs (AMD EPYC), summing to 24 min.", "r²SCAN single point, 19 runs (spin-polarised): from 14 s (28 atoms, 24 k-points) to 3.7 min (84 atoms, 15 k-points, cell with vacuum) on 16 vCPUs (AMD EPYC), summing to 26 min.", "r²SCAN single point (28 atoms, 4 k-points, spin-polarised, cell with vacuum): 33 s on 4 vCPUs (AMD EPYC).", "r²SCAN single point with band energies, 6 runs (spin-polarised): from 12 s (28 atoms, 18 k-points, bands at 1 k-point) to 5.8 min (84 atoms, 15 k-points, bands at 17 k-points, cell with vacuum) on 16 vCPUs (AMD EPYC), summing to 24 min.", "HSE06 single point with band energies (28 atoms, 18 k-points, bands at 3 k-points, spin-polarised): 47 s on 32 vCPUs (AMD EPYC).", "HSE06 single point, 5 runs (spin-polarised, cell with vacuum): from 58 s (28 atoms, 4 k-points) to 12 min (56 atoms, 6 k-points) on 16 vCPUs (AMD EPYC), summing to 36 min.", "Together these used 33 vCPU-hours.", "These runs were for 5 cuts of its faces together."]}}